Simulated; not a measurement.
{"formula": "CdC10N2H8I2", "space_group": "Cmmm", "property": "large polarons", "method": {"name": "r²SCAN+rVV10, by Fröhlich's model and Feynman's solution of it, from the band masses, the Born charges and the vibrations at Γ, with the response to a field in r²SCAN", "program": "dft", "known_error": "In our tests on six simple semiconductors and halides, the electrons' coupling lay within 20% of the value that follows from measurements in five (listed by Devreese, arXiv:cond-mat/0004497) and was half of it in CuCl (whose measured phonon we took from memory), and holes, edges of d or f bands and compounds of Pb, Bi or Po weren't tested."}, "notes": ["Spin–orbit coupling is left out. Where an edge is made of the levels of I, other than s levels, it can change that carrier's mass severalfold, and the other values change with the mass.", "Masses are in electron masses, at the polar phonons' energy from each band edge, and α is the Fröhlich coupling. The model leaves out short-range forces, which can trap a carrier whatever its α.", "Here k is in the reciprocal vectors of the cell that is given.", "The remaining notes are on the crystal's structure and ground state.", "The gap in r²SCAN+rVV10 is typically 20 to 30% too narrow, by our tests.", "With spin–orbit coupling a gap in r²SCAN+rVV10 is usually too narrow, so it needn't be nearer the real one than the gap without."], "caution": "Some of these results are doubtful; see the notes after them.", "structure": {"cell": {"a": 11.78, "b": 13.044, "c": 4.134}, "sites": [["N", "4g", 0.1993, 0, 0], ["H", "8p", 0.0841, 0.3344, 0], ["H", "8p", 0.2077, 0.1576, 0], ["Cd", "2a", 0, 0, 0], ["C", "4g", 0.4373, 0, 0], ["C", "8p", 0.1249, 0.4087, 0], ["C", "8p", 0.2422, 0.4122, 0], ["I", "4j", 0, 0.1659, 0.5]], "relaxed_in": "r²SCAN+rVV10", "starting_structure": "a measured one from the Crystallography Open Database"}, "values": {"electron_frohlich_coupling": null, "electron_polaron_binding_meV": null, "electron_polaron_mass_m_e": null, "hole_frohlich_coupling": null, "hole_polaron_binding_meV": null, "hole_polaron_mass_m_e": null, "mean_longitudinal_polar_phonon_meV": null}, "ground_state": {"method": "r²SCAN+rVV10", "program": "dft", "energy_above_hull_meV_per_atom": 194, "magnetic_order": "none"}, "notes_on_the_results": {"notes": ["A vibration at Γ is too near zero to tell whether the crystal would distort. It lies at 25i cm⁻¹, and its kinetic energy is 76% C and 24% H.", "ε∞ is 3.45. What follows is for the undistorted crystal, and leaves out any vibration that stays imaginary with the long wave's own field. By the others, 1/ε∞ − 1/ε₀, as a mean over directions, is 0.0890. The longitudinal polar modes that screen most lie between 10 and 29 meV. Of all this, only ε∞ counts as a value.", "Electrons, at the zone-boundary point k = (0, 1, 0.5): the conductivity mass is 3.2, and α uses ⟨√m⟩² = 3.5. Summed over the polar modes, α is 4.69, and with a mean phonon of 17 meV the length √(ħ/2mω) is 8.0 Å. The polaron is bound by 84.8 meV, and its mass is 20. With the band's anisotropy, the coupling is taken to add to the polaron's mass as α = 5.85 would in a round band. By direction and band, the masses run from about 1.9 to 7.2 or more, so one mass stands for them only roughly. The polaron's mass is unsure, since at so strong a coupling it rises steeply with any error in α, and the carrier may trap itself. None of these numbers for the electrons counts as a value, since the crystal may distort.", "Holes, at the zone-boundary point k = (0, 1, 0): the conductivity mass is 0.77, and α uses ⟨√m⟩² = 1.4. Summed over the polar modes, α is 2.63, and with a mean phonon of 17 meV the length √(ħ/2mω) is 12.7 Å. The polaron is bound by 46.5 meV, and its mass is 2.9. With the band's anisotropy, the coupling is taken to add to the polaron's mass as α = 4.94 would in a round band. By direction and band, the masses run from about 0.29 to 8.7 or more, so one mass stands for them only roughly. None of these numbers for the holes counts as a value, since the crystal may distort."]}, "run_times": {"this_property": ["r²SCAN+rVV10 finite-difference Γ-point phonons with their ground state (23 atoms, 48 k-points): 1.7 min on 16 vCPUs (AMD EPYC).", "r²SCAN DFPT permittivity and Born charges with their ground state (23 atoms, 48 k-points, further k-points of its own for the field's response): 31 s on 16 vCPUs (AMD EPYC).", "r²SCAN+rVV10 single point with band energies, 2 runs (23 atoms, 40 k-points, bands at 56 k-points): 8 to 9 s each on 16 vCPUs (AMD EPYC).", "Together these used 40 vCPU-minutes."]}}